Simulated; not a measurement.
{"formula": "CrMn2Rh9", "space_group": "P4/mmm", "property": "relaxed structure and formation energy", "method": {"name": "r²SCAN", "program": "dft", "known_error": "On magnetic metals in our tests, it missed measured formation enthalpies by 0.08 eV per atom and volumes by 2% on average. Its competing phases and elements may have used any of our builds. Put on one zero, their energies agreed within 0.13 meV per atom in nine of ten, but about one magnetic run in fifty ended in another state."}, "notes": ["A learned potential took the relaxation's first steps, and DFT finished it. No distortion of lower symmetry was looked for, except any that an order of spins or orbitals brings, so the crystal may be unstable against one.", "The hull is built from a list of measured and predicted phases of these elements, in the same method. Most of those were relaxed by a learned potential and then loosely by DFT, which in a few left the potential's cell as it was.", "In our tests the cohesive energies of 22 transition metals missed by 0.4 eV per atom on average, and a compound carries its elements' errors in proportion.", "The states at the Fermi level are averaged over about 0.1 eV.", "A label such as Rh1 counts that element's sites, in the structure's order.", "The formation energy is relative to antiferromagnetic bcc Cr, antiferromagnetic δ-Mn (lower in r²SCAN than its usual form) and fcc Rh.", "Our list of phases has no other structure of this formula, so none was compared.", "r²SCAN puts the magnetic metals Cr, Fe and Co too low in energy beside many of their compounds, so one that has been made can seem unstable, most of all where that element is among its competing phases. In our tests, the formation energies of CoSb, Co₂P, Zr₂Co, HfCo₂, FeGe, FeSi and Cr₃Si lay about 0.1 to 0.2 eV per atom above measured ones, but those of Pt's alloys with Cr or Fe (CrPt₃, FePt, FePt₃ and Fe₃Pt) lay about as far below.", "r²SCAN can give a metal moments that are too large, or that the real one lacks, and can choose the wrong order."], "caution": "Some of these results are doubtful; see the notes after them.", "structure": {"cell": {"a": 3.787, "c": 11.418}, "sites": [["Cr", "1a", 0, 0, 0], ["Mn", "2g", 0, 0, 0.3331], ["Rh", "1c", 0.5, 0.5, 0], ["Rh", "2e", 0, 0.5, 0.5], ["Rh", "2h", 0.5, 0.5, 0.3324], ["Rh", "4i", 0, 0.5, 0.1635]], "relaxed_in": "r²SCAN", "before_relaxation": {"source": "a calculated one from the Alexandria database", "space_group": "P4/mmm", "cell": {"a": 3.8, "c": 11.434}, "sites": [["Cr", "1a", 0, 0, 0], ["Mn", "2g", 0, 0, 0.3348], ["Rh", "1c", 0.5, 0.5, 0], ["Rh", "2e", 0, 0.5, 0.5], ["Rh", "2h", 0.5, 0.5, 0.3319], ["Rh", "4i", 0, 0.5, 0.1638]]}}, "values": {"formation_energy_eV_per_atom": -0.197, "energy_above_hull_meV_per_atom": 5, "cohesive_energy_eV_per_atom": 5.11, "band_gap_eV": 0.0, "states_at_fermi_level_per_eV_per_atom": 0.91, "unenhanced_sommerfeld_coefficient_mJ_per_K2_per_mol_of_atoms": 2.14, "density_g_per_cm3": 11.03, "volume_Å3_per_atom": 13.65, "magnetic_order": "ferrimagnetic", "kind_of_order_is_decided_in_this_method": false, "net_moment_μB_per_formula_unit": 1.43, "dimensions_of_bonding": 3, "is_polar": false, "nearest_neighbours_Å": {"Cr–Rh": 2.66, "Rh–Rh": 2.66, "Mn–Rh": 2.68}, "neighbours": {"Cr": "12 Rh (8 at 2.66 and 4 at 2.68 Å) [cuboctahedron]", "Mn": "12 Rh (4 at 2.68, 4 at 2.69 and 4 at 2.71 Å) [cuboctahedron]", "Rh1": "8 Rh at 2.66 Å and 4 Cr at 2.68 Å [cuboctahedron]", "Rh2": "8 Rh (4 at 2.68 and 4 at 2.69 Å) and 4 Mn at 2.69 Å [cuboctahedron]", "Rh3": "4 Mn at 2.68 Å and 8 Rh (4 at 2.69 and 4 at 2.70 Å) [cuboctahedron]", "Rh4": "2 Cr at 2.66 Å, 8 Rh (2 at 2.66, 4 at 2.68 and 2 at 2.70 Å) and 2 Mn at 2.71 Å [cuboctahedron]"}, "shortest_distances_of_other_pairs_Å": {"Cr–Cr": 3.79, "Mn–Mn": 3.79, "Cr–Mn": 3.8}, "lowest_mixture_of_other_formulas": [{"formula": "MnRh7", "space_group": "Fm-3m", "share_of_atoms": 0.444, "formation_energy_eV_per_atom": -0.129, "structure_is_by_analogy": true}, {"formula": "CrRh3", "space_group": "Pm-3m", "share_of_atoms": 0.333, "formation_energy_eV_per_atom": -0.155, "structure_is_from": "the Materials Project"}, {"formula": "MnRh", "space_group": "Pm-3m", "share_of_atoms": 0.222, "formation_energy_eV_per_atom": -0.42, "structure_is_from": "the Materials Project"}], "energy_above_that_mixture_meV_per_atom": 5}, "notes_on_the_results": {"notes": ["The magnetic order is undecided, since most of the net moment is that of Cr spins, alone or in chains or layers, on which the other spins' couplings largely cancel, and no order was obtained that differs only in that these alternate.", "In its magnetic order, a distortion shifts atoms by up to 0.03 Å, which is averaged out in the structure that is given."]}, "run_times": {"relaxation_and_ground_state": ["The learned potential PET-OMat, first guess at the structure, which DFT may not use (12 atoms): 13 s on 4 vCPUs (AMD EPYC).", "r²SCAN single point, 2 runs (12 atoms, spin-polarised): 27 s (50 k-points) and 45 s (243 k-points, light settings) on 4 vCPUs (AMD EPYC).", "r²SCAN relaxation, 5 runs (spin-polarised): from 18 s (12 atoms, 256 k-points, 6 steps) to 41 s (12 atoms, 588 k-points, 4 steps) on 16 vCPUs (AMD EPYC), summing to 2.6 min.", "r²SCAN single point, 7 runs (12 atoms, spin-polarised, light settings): from 17 s to 28 s (both of those: 243 k-points) on 4 vCPUs (AMD EPYC), summing to 2.4 min.", "r²SCAN single point, 13 runs (spin-polarised): from 10 s (24 atoms, 100 k-points, light settings) to 30 s (24 atoms, 294 k-points) on 16 vCPUs (AMD EPYC), summing to 3.9 min.", "r²SCAN single point with band energies (12 atoms, 588 k-points, bands at 126 k-points, spin-polarised): 41 s on 16 vCPUs (AMD EPYC).", "Together these used 2.2 vCPU-hours."]}}